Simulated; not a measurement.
{"material": "amorphous Sn₆₂Al₃₈ oxide", "nominal_atomic_percent": {"Al": 13.52, "O": 64.41, "Sn": 22.06}, "how_its_cells_were_made": "The learned potential PET-MAD-S 1.6 cooled 6 melts of about 103 atoms (starting temperature 3300 to 3800 K) at 73 to 83 K/ps, with its pressure corrected to DFT's, to 45% of their starting temperature, and then to 300 K in a few ps. VASP, in r²SCAN+rVV10 without spin, then relaxed each glass's atoms and volume at 0 K. Springs kept the hot anions from pairing. So fast a quench leaves more disorder than a real glass has, and the composition may really crystallise or unmix.", "cell": "Number 2 of 6. One cell's values scatter about the glass's.", "atoms_in_the_cell": {"Al": 14, "O": 67, "Sn": 23}, "structure": {"method": "A learned potential's quench, last relaxed in r²SCAN+rVV10 by our DFT code.", "cubic_cell_side_angstrom": 10.624, "positions_angstrom": {"Al": [[9.33, 1.95, 1.34], [0.55, 3.6, 9.67], [5.31, 7.74, 9.22], [6.33, 7.05, 4.86], [0.88, 4.97, 3.4], [10.56, 2.42, 6.9], [3.98, 9.71, 0.59], [2.34, 7.38, 2.44], [3.82, 0.09, 5.61], [3.53, 7.2, 5.25], [5.26, 8.75, 6.75], [9.44, 5.0, 1.02], [10.43, 10.25, 6.15], [8.59, 2.5, 4.67]], "O": [[10.06, 1.41, 5.39], [9.97, 6.1, 10.47], [0.08, 0.71, 7.6], [2.53, 2.33, 1.47], [10.2, 3.46, 0.6], [0.76, 4.73, 8.35], [0.18, 5.38, 4.98], [0.54, 9.69, 9.67], [7.69, 6.33, 5.86], [6.59, 8.73, 5.29], [5.14, 6.84, 6.27], [7.72, 5.67, 8.54], [1.77, 7.51, 9.43], [5.09, 5.31, 1.87], [7.93, 1.58, 7.7], [6.43, 3.71, 6.85], [9.97, 5.37, 2.63], [7.68, 4.85, 1.15], [4.58, 3.03, 3.06], [9.73, 7.68, 4.41], [8.92, 9.58, 6.93], [6.4, 9.09, 2.18], [2.28, 4.7, 10.42], [9.08, 8.59, 1.24], [0.86, 8.11, 1.77], [3.73, 7.96, 1.45], [0.99, 8.96, 6.7], [3.94, 4.85, 5.25], [8.75, 8.62, 9.39], [8.58, 10.39, 3.32], [4.86, 0.17, 3.97], [5.38, 10.51, 6.61], [9.8, 1.03, 10.45], [1.68, 2.73, 6.57], [7.19, 6.63, 3.32], [7.43, 2.13, 1.45], [4.95, 5.94, 8.99], [10.06, 6.8, 7.35], [6.45, 7.06, 0.16], [2.69, 10.33, 1.74], [7.15, 1.45, 4.96], [9.9, 2.93, 8.52], [0.18, 0.62, 1.93], [4.99, 0.65, 1.0], [3.53, 4.07, 8.01], [5.37, 9.13, 10.29], [2.05, 7.34, 4.22], [2.46, 6.57, 6.71], [4.76, 7.15, 3.92], [9.19, 3.53, 6.08], [0.46, 10.03, 4.39], [7.63, 4.0, 3.99], [7.38, 0.19, 9.97], [9.54, 2.43, 3.11], [4.04, 8.37, 8.15], [5.03, 1.74, 8.66], [4.26, 2.05, 6.1], [3.76, 8.92, 5.65], [2.25, 5.54, 2.41], [2.61, 1.17, 4.33], [1.69, 2.15, 9.52], [1.44, 3.34, 3.76], [2.77, 0.25, 7.17], [7.23, 3.32, 9.53], [5.21, 3.5, 0.38], [2.97, 10.36, 9.86], [6.51, 8.22, 7.99]], "Sn": [[6.45, 3.74, 2.39], [8.82, 5.77, 4.28], [4.96, 5.01, 7.01], [6.77, 10.22, 4.0], [2.23, 9.24, 8.29], [10.03, 9.06, 2.97], [2.97, 3.17, 5.05], [2.34, 5.73, 8.64], [6.51, 5.1, 10.14], [8.33, 7.62, 7.51], [10.55, 7.93, 10.47], [9.11, 0.18, 8.74], [3.81, 1.17, 2.56], [3.4, 4.16, 1.32], [0.6, 1.38, 3.73], [6.16, 1.75, 10.37], [5.56, 7.24, 2.11], [0.66, 7.15, 5.84], [1.36, 0.62, 0.24], [6.17, 1.64, 6.83], [8.27, 3.84, 7.86], [3.07, 2.04, 8.04], [7.34, 9.06, 0.32]]}}, "density": {"method": "The volume that VASP's r²SCAN+rVV10 gave after the learned potential's quench.", "known_error": "It was 4% from the measured density (root mean square) in 45 oxide glasses and dense films.", "g_per_cm3": 5.79}, "thermal_conductivity": {"method": "Calculated by the harmonic theory of Allen and Feldman, in r²SCAN+rVV10 without spin, by our plane-wave PAW DFT code. That relaxed the cell's atoms again at its volume, to 0.003 eV/Å, and found its force constants by perturbation theory, at 500 eV and Γ. They were interpolated to 4×4×4 wavevectors, with the long-ranged forces of the Born charges. A mode's diffusivity sums its couplings to the others by the heat flux, and we gave that sum's delta function a Gaussian's standard deviation of 1.2 meV, which is four spacings of the lower half of the modes. The modes have Bose–Einstein statistics, and the structure is frozen at every temperature. Anharmonicity, the long free paths of sound waves, any electrons' heat and a film's interfaces are left out.", "known_error": "It usually reads low, and it failed its check on films. For about 55 bulk oxide glasses at room temperature, it gave a median 0.8 of the measured value, and 0.65 to 1.1 for eight in ten. About a quarter of those were measured as diffusivities, which we multiplied by our own heat capacities. For 19 oxide and nitride films the median was 0.8 too, but that range was 0.5 to 1.6, and it predicted the changes between one laboratory's films no better than assuming none. In–Zn and In–Ga–Zn oxides read 0.45 to 0.75, and no oxide of Hf or Zr could be checked. Other temperatures are nearly unchecked, and the cold values can be much lower still, as Si₃N₄'s was at 100 K.", "at_300_k_w_per_m_k": 0.916, "along_x_y_and_z_at_300_k_w_per_m_k": [0.913, 0.904, 0.932], "by_temperature_w_per_m_k": {"100 K": 0.433, "150 K": 0.615, "200 K": 0.749, "250 K": 0.846, "300 K": 0.916, "400 K": 1.0, "500 K": 1.05, "600 K": 1.08}}, "dielectric_response": {"method": "Perturbation theory in r²SCAN+rVV10 by our DFT code, on a shifted 2×2×2 mesh, with the ions' part from the harmonic modes at Γ. One soft mode can dominate that part in a cell.", "known_error": "These weren't themselves checked against measurements. In 356 oxide cells both constants were a median 2% above those of a method in VASP, whose static constant erred by about 25% against measured oxides. That one was 1.6 to 1.8 times too high for five of nine films with much La or Zr, and only 0.4 to 0.6 of the four highest measured constants, those of Nb₂O₅, SrTa₂O₆, LaLuO₃ and a bismuth borate.", "electronic_dielectric_constant": 3.94, "static_dielectric_constant": 14.7, "mean_born_charges_e": {"Al": 2.99, "O": -2.03, "Sn": 4.1}}, "run_times": ["r²SCAN+rVV10 relaxation, perturbation theory with a field and Allen–Feldman sums in our DFT code (104 atoms): 600 s on 16 vCPUs (AMD EPYC)."]}